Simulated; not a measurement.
{"formula": "CsUF6", "space_group": "R-3", "property": "orbital make-up of the electronic states", "method": {"name": "r²SCAN+U (U = 1 eV on uranium), with Löwdin's projections of the states", "program": "dft", "known_error": "We haven't tested it with a U on an f shell, and without a U another choice of orbitals often changes a share by 10 to 60% of itself, and typically moves a centre by 0.1 eV, or by 0.3 for an early metal's d and 0.7 for a metal's p."}, "notes": ["The DFT code projects the states on free atoms' orbitals, made orthogonal by Löwdin's method, and our own script averages over energy, so counts and shares are approximate.", "A shell's centre is the mean energy of the middle 80% of its filled states, over all its element's atoms, and its marks are the means around their 10% and 90% points. Its count includes its share of the bonds, so a formally empty shell has one too.", "What a shell has below the lowest energy that is counted, as in the 2s bands of N, O and F, is left out, so its count can be short.", "Energies are from the valence-band top, and states are counted down to −12 eV, or −17 for Cs 5p. A shell may have gaps between its marks, so its centre is a mean and needn't be a level. Weight in a distant band can pull a mark far out, and the centre too.", "The U lowers the filled states of the shell that it acts on and raises the empty ones, so these figures depend on its size.", "In reality the 5f states of U are much changed by spin–orbit coupling and by correlation, which are left out, so their figures are only a rough guide.", "The shares of the highest filled and the lowest empty state are means over any states that are degenerate with them. Those within 0.3 eV can differ, since a flatter band nearby can outweigh that state.", "The rest of the states lies in shells that aren't named, such as most elements' outer s, or in no orbital, as between the atoms. Most metals' empty p shells aren't projected on, so their neighbours' counts and shares take in part of that weight.", "The empty d shell of Cs isn't projected on, so the other atoms' shares take in part of that weight.", "The d shell of U is wide enough to take in part of the neighbours' states, so its weight in the filled states can be too high.", "These states are calculated without spin–orbit coupling, which would split Cs 5p.", "The remaining notes are on the crystal's structure and ground state.", "The ground state's moments on uranium are the spins alone, without the orbital moments that spin–orbit coupling brings. The real moments on uranium, and their order, may be quite different, or they may vanish.", "In our tests on UO₂, CeO₂ and CeF₃, the gap in r²SCAN+U was about 1 to 3 eV too narrow (against the measured gaps in Chen and Kaltsoyannis, J. Phys. Chem. C 126, 11426, 2022; Lukens et al., Chemical Science, 2023; and Itoh et al., Journal of Luminescence, 2009).", "With spin–orbit coupling a gap in r²SCAN+U is usually too narrow, so it needn't be nearer the real one than the gap without.", "r²SCAN+U can choose the wrong magnetic order, or give one to a crystal that really has none."], "caution": "The crystal's structure or ground state is in some doubt; see the notes after the results.", "structure": {"cell": {"a": 8.018, "c": 8.304}, "sites": [["Cs", "3a", 0, 0, 0], ["U", "3b", 0, 0, 0.5], ["F", "18f", 0.0462, 0.2268, 0.6506]], "relaxed_in": "r²SCAN+U (U = 1 eV on uranium)", "starting_structure": "a measured one from the Crystallography Open Database"}, "values": {"filled_shells": {"Cs 5p": {"electrons_per_atom": 6.0, "centre_eV": -5.75, "lower_mark_eV": -6.0, "upper_mark_eV": -4.1}, "U 6d": {"electrons_per_atom": 1.3, "centre_eV": -4.35, "lower_mark_eV": -5.3, "upper_mark_eV": -3.8}, "U 5f": {"electrons_per_atom": 2.4, "centre_eV": -1.99, "lower_mark_eV": -3.8, "upper_mark_eV": 0.0}, "F 2p": {"electrons_per_atom": 5.4, "centre_eV": -3.45, "lower_mark_eV": -4.7, "upper_mark_eV": -2.5}}, "shares_within_0.3_eV_of_the_valence_band_top_percent": {"U 5f": 99, "the rest": 1}, "shares_within_0.3_eV_of_the_conduction_band_bottom_percent": {"U 5f": 88, "F 2p": 10, "the rest": 2}, "shares_of_the_highest_filled_state_percent": {"U 5f": 99, "the rest": 1}, "shares_of_the_lowest_empty_state_percent": {"U 5f": 92, "F 2p": 7, "the rest": 1}, "other_spins_edge_below_the_valence_band_top_eV": 2.16, "other_spins_edge_above_the_conduction_band_bottom_eV": 0.05, "top_and_bottom_have_opposite_spins": false}, "ground_state": {"method": "r²SCAN+U", "program": "dft", "energy_above_hull_meV_per_atom": 0, "magnetic_order": "ferromagnetic", "kind_of_order_is_decided_in_this_method": false}, "notes_on_the_results": {"notes": ["The highest energy at which Cs 5p holds most of the states is −5.71 eV, and the next band begins 0.70 eV above that.", "The remaining notes are on the crystal's structure and ground state.", "The magnetic order is undecided, since the lowest states are too close to rank with confidence.", "The electrons with a U may settle in several states, and this is the lowest that a search found in this cell."]}, "run_times": {"this_property": ["r²SCAN+U single point with density of states (8 atoms, 5×5×5 k-mesh, 11×11×11 k-mesh for the density of states, spin-polarised): 22 s on 16 vCPUs (AMD EPYC)."]}}